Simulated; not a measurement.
{"formula": "MgZrPt2Sb2", "space_group": "I-42d", "property": "electric field gradients and quadrupole couplings", "method": {"name": "r²SCAN", "program": "dft", "known_error": "In our tests on 74 crystals, 83 quadrupole couplings of various elements lay typically 10% from the measured ones, and within 25% four times in five, though small ones can be far off."}, "notes": ["The gradients are for atoms at rest. Vzz is the tensor's principal value of largest size. A coupling is the size of eQVzz/h, for the isotope's tabulated quadrupole moment Q (Stone, IAEA, INDC(NDS)-0833, 2021).", "Spin–orbit coupling is left out, which can move the gradients at and beside Pt and Sb. In our tests it moved some heavy elements' by next to nothing, and Bi's in Bi₂Se₃ by over half.", "The remaining notes are on the crystal's structure and ground state.", "The ground state's two gaps alone don't show whether spin–orbit coupling has inverted the bands.", "With spin–orbit coupling a gap in r²SCAN is usually too narrow, unless the bands are inverted, so it needn't be nearer the real one than the gap without."], "caution": "The crystal's structure or ground state is in some doubt; see the notes after the results.", "structure": {"cell": {"a": 6.346, "c": 12.727}, "sites": [["Mg", "4a", 0, 0, 0], ["Zr", "4b", 0, 0, 0.5], ["Pt", "8d", 0.2608, 0.25, 0.125], ["Sb", "8c", 0, 0, 0.245]], "relaxed_in": "r²SCAN", "starting_structure": "a calculated one from the Open Quantum Materials Database"}, "values": {"sites": {"Mg": {"Vzz_1e21_V_per_m2": 0.048, "asymmetry": 0.0, "isotope": "25Mg", "quadrupole_coupling_size_MHz": 0.231, "highest_NQR_line_MHz": 0.069}, "Zr": {"Vzz_1e21_V_per_m2": -0.14, "asymmetry": 0.0, "isotope": "91Zr", "quadrupole_coupling_size_MHz": 0.597, "highest_NQR_line_MHz": 0.179}, "Pt": {"Vzz_1e21_V_per_m2": null}, "Sb": {"Vzz_1e21_V_per_m2": -8.12, "asymmetry": 0.77, "Vzz_axis": "at right angles to c", "isotope": "121Sb", "quadrupole_coupling_size_MHz": 107, "highest_NQR_line_MHz": 29.3}}}, "ground_state": {"method": "r²SCAN", "program": "dft", "energy_above_hull_meV_per_atom": 0, "magnetic_order": "none"}, "notes_on_the_results": {"notes": ["In 10²¹ V/m², Vzz comes out as +2.52 (asymmetry 0.01) at Pt. That isn't given as a value, since it's what is left of large parts that cancel, on which our codes have disagreed.", "By Löwdin's projections, Sb's p orbital along the axis of Vzz holds 1.30 electrons, and the two across it 1.29 each on average. These counts move charge from anions to cations, so they compare only between sites with like neighbours, and to about 0.03 electron. In our tests an imbalance of under 0.2 electron followed the gradient poorly.", "The remaining notes are on the crystal's structure and ground state.", "Without spin–orbit coupling, a narrow gap in r²SCAN of a compound of Sb, Te, Hg or Tl can be too wide as well as too narrow."]}, "run_times": {"this_property": ["r²SCAN single point with electric field gradients (12 atoms, 147 k-points): 19 s on 4 vCPUs (AMD EPYC).", "r²SCAN single point (12 atoms, 147 k-points): 24 s on 4 vCPUs (AMD EPYC).", "Together these used 2.9 vCPU-minutes."]}}